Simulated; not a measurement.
{"film": "amorphous In–Ga–Zn oxide (In:Ga:Zn = 2:2:1)", "defect": "one added H", "series": "Added H atoms in amorphous In–Ga–Zn oxide (In:Ga:Zn = 2:2:1), from site to site", "method": "Plane-wave PAW DFT in our DFT code, at the one k-point (¼, ¼, ¼) and at the film's own fixed lattice. r²SCAN found the structures, with the middle of a smooth cutoff at 330 eV in the searches and then at 540 eV. HSE06, DD-PBE0 and HISS are single points at those structures, at 510 eV. DD-PBE0 has 1/ε∞ = 0.278 of exact exchange, by the film's calculated ε∞, and HISS is a double range-separated hybrid. An even number of electrons was relaxed without spin, and then tested for a lower magnetic state in r²SCAN, but in the hybrids only at saddles with a narrow gap. \"HSE06, relaxed\" is no single point, but has each structure converged again in HSE06. At each charge DFT relaxed starting structures about the site, and for a full shell that stayed there a learned potential proposed more. The lowest form at the site was taken, which needn't be the lowest in the cell. Where hops were searched, it then settled, step by step, into any lower minimum that it reaches with its electrons kept, either over less than 0.2 eV or, if that minimum is no hop away, by a way no higher than its lowest hop. Values are for the settled form unless they say otherwise. H was searched throughout one sphere, of radius 3.5 Å about an O, so its forms lie at different places. At +1 it's a hydroxyl. At −1 it was searched as H⁻ on metal, and separately as a hydroxyl beside two electrons that metals trap within 4.2 Å of the H, and a level takes the lower of those in each method unless it says otherwise. That second search mostly began by drawing two metals together as the O between them made way. It had no learned potential, hops or settling, so how fast its form arises is unknown, and charge 0 wasn't started from it. A hop moves an O or H by over 1.5 Å to another site, or changes what an H is bonded to. It keeps any trapped electrons at every minimum and saddle on its way, and in r²SCAN has a barrier back of at least 0.15 eV. Its barrier is r²SCAN's highest saddle over the start, with no zero-point energy or correction for images. Where it has several, those within 0.1 eV of that one were tested too, and some lower ones, as where its prefactor is large. Its rate adds the waiting time over any of them that lengthens the wait by a quarter or more in some method. An untested one may still be the slowest. A rate is along that one way, and counts no time in any minimum but the start. A hop's end may fall further. A single hop may be undone, so these aren't the activation energies of diffusion. Climbing-image nudged elastic bands (NEBs) ran towards the likeliest neighbouring minima. A saddle was sought at each hump, and any that converged was relaxed down both sides, until saddles, or NEBs with no hump, joined the two ends, or a few rounds had run. The lowest hops found are given, with each sort of end in turn. Rates are from harmonic transition-state theory with quantum modes and no thermal expansion, times Skodje and Truhlar's tunnelling factor for a parabolic barrier. A prefactor is one saddle's rate divided by exp(−barrier/kT), so it includes the zero-point energy, which the barrier leaves out. Every method's rate has r²SCAN's prefactor, in which any other mode within 15 cm⁻¹ of zero counts as 15. The modes are the whole cell's, at the lower cutoff. Structures and charges are r²SCAN's. In, Ga and Zn count as bonded to O within 2.65, 2.35 and 2.5 Å, and to H within 2.45, 2.2 and 2.25. A bond to O is broken or made if it passes that by 0.15 Å on both sides. Coordinates are in Å from the O, the vacant site, the H or the middle of two H.", "film's_making": "The film is modelled by 8 cubic, periodic and stoichiometric cells of 168 atoms, with no surface and no hydrogen of their own. A learned potential cooled each from a melt, at 10 K/ps from 1,900 to 700 K, at no pressure. r²SCAN relaxed the cells to zero pressure, though a cube keeps a shear stress of about 1 GPa, and aged them: it put a vacancy (neutral, and +2) or a proton at each O, or a hydride beside each metal atom, relaxed, undid that and relaxed again, and kept any form that was over 0.04 eV lower with no O–O or metal–metal bond. A wider search can still find lower ones. A sputtered or ALD film isn't made so, and its structure may differ.", "known_errors": "At 34 sites r²SCAN's search was repeated with twice the effort and another seed. Of their 50 lowest barriers, 37 stayed within 0.05 eV. The rest moved by a median of 24%, and three several-fold, mostly as the defect began in another form. At the full cutoff and with opposite finite differences, 12 hops' r²SCAN prefactors moved by 0.08 of a decade (root mean square; 20%), but the harmonic approximation itself wasn't tested. Converged again in cells eight times as large, in r²SCAN at the lower cutoff, 61 barriers moved by 0.10 eV (root mean square; 12% of their mean), and most where the defect rearranges the film widely. Nine more had saddles whose filled level lay over r²SCAN's conduction edge or within 0.3 eV of it, and at least four of those ionised. Even with their electrons kept at the defect, the nine fell by 25% on average (17% in HSE06 at those structures), and two by over 75%. At the same structures, 31 r²SCAN barriers differed in VASP by 0.05 eV (root mean square; 6%). Against the RPA at the same structures, 36 barriers of defects with H were on average 12% lower in r²SCAN, and 7 to 8% in HSE06 and DD-PBE0, while HISS's scattered by 12%. For 24 of bare vacancies, the root mean square difference was 5% in HSE06 and DD-PBE0, 10% in r²SCAN and 14% in HISS. ", "lab_check": "We found no measurement of single hops in a film, or of H⁻'s, so only H⁺'s long-range diffusion was tested. For H⁺ in crystalline In₂O₃, HSE06's diffusivity at 450 °C was 6 times the measured one, within our bar of 30 times, but its activation energy was 44% (0.21 eV) too high, which misses our bar of 25%. In amorphous InGaZnO₄, HSE06's diffusivity (a geometric mean of eight cells) was off from four measured ones by a factor of 12 (from the logarithms' root mean square), within the bar of 30, being about 12 times too low at 100 °C and 19 times too high at 400. Its activation energy was 54% (0.44 eV) over the slope through those four, which misses the bar of 25%, and the other methods' were 46 to 68% over. The search was widened after the first comparison, in which HSE06 had a factor of 14 and 61%. The four are from one study, by way of a later paper's figure, of films rich in H whose ratio we took to be 1:1:1, and don't lie on one line: deuterium's slope up to 200 °C is 0.89 eV, and H's from 300 °C is 1.29. In crystalline ZnO, where we set no bar as measured slopes disagree, HSE06's diffusivity at 300 °C was about 85 times two measured ones, which traps may lower. Models of films' anneals and transistors' drift that were built on like calculations have missed their tests against measurements.", "cell": {"atoms": "In28 Ga28 Zn14 O98", "side_Å": 12.84, "film's_density_g/cm³": 5.88}, "site": "cell 3, site 80, an O that was chosen at random, apart from its cell's others", "charges": [{"charge": "+1", "start": {"hydrogen_is": "a hydroxyl", "hydrogen": [{"nearest_O_Å": 0.994, "next_O_Å": 1.72, "between_those_O_Å": 2.7, "nearest_O's_metals": "Ga at 1.89 Å (4 O), In at 2.17 Å (6 O)", "Bader_charge_e": 0.62}]}, "search": "16 relaxations at neighbouring places, 33 NEBs and 34 saddles", "hops": [{"hop": "the proton moves to another O", "saddles_on_the_way": 1, "H_moves_Å": [2.07], "film's_change": {"furthest_move": "O by 0.61 Å", "move_over_0.5_Å": "2 O", "bonds_broken": "1 In–O", "bonds_made": "1 In–O"}, "saddle": {"its_unstable_mode_moves_most": "H", "hydrogen": [{"nearest_O_Å": 1.227, "next_O_Å": 1.27, "between_those_O_Å": 2.41, "nearest_O's_metals": "Ga at 1.87 Å (4 O), In at 2.24 Å (6 O), In at 2.34 Å (6 O)", "Bader_charge_e": 0.62}], "atoms_within_3.5_Å_of_the_moving_H_xyz": "H 0.00 0.00 0.00; O 1.07 0.05 0.60; O -1.19 0.41 -0.15; In 0.08 2.05 0.81; O -0.73 0.95 2.46; Ga 2.86 -0.07 0.10; In -2.59 -0.87 1.21; In 0.74 -0.48 2.86; O 0.39 -2.25 -1.98; O 0.50 0.80 -2.87; Ga -2.67 1.07 -1.16; O -0.79 -1.88 2.51; O -1.95 -2.70 0.25; O -0.20 3.20 -1.22; In -1.75 -2.38 -1.82", "imaginary_wavenumber_cm⁻¹": 1255}, "end": {"hydrogen_is": "a hydroxyl", "hydrogen": [{"nearest_O_Å": 0.978, "next_O_Å": 2.26, "between_those_O_Å": 2.76, "nearest_O's_metals": "Ga at 1.89 Å (4 O), In at 2.29 Å (6 O), In at 2.45 Å (6 O)", "Bader_charge_e": 0.62}]}, "end_over_the_start_eV": {"r²SCAN": 0.51, "HSE06": 0.55, "DD-PBE0": 0.56, "HISS": 0.6, "HSE06, relaxed": 0.53}, "barrier_eV": {"r²SCAN": 0.96, "HSE06": 1.05, "DD-PBE0": 1.09, "HISS": 1.25, "HSE06, relaxed": 1.05}, "barrier's_range_across_methods": {"eV": 0.29, "percent_of_their_mean": 27}, "zero-point_change_eV": -0.17, "rates": {"100 °C": {"prefactor_THz": 11000.0, "log10_of_the_rate_per_second": {"r²SCAN": 3.1, "HSE06": 1.8, "DD-PBE0": 1.3, "HISS": -0.8, "HSE06, relaxed": 1.8}, "range_in_decades": 3.9, "H's_rate_over_D's": 6.8}, "250 °C": {"prefactor_THz": 1800.0, "log10_of_the_rate_per_second": {"r²SCAN": 6.0, "HSE06": 5.1, "DD-PBE0": 4.7, "HISS": 3.2, "HSE06, relaxed": 5.1}, "range_in_decades": 2.8, "H's_rate_over_D's": 3.4}, "400 °C": {"prefactor_THz": 780.0, "log10_of_the_rate_per_second": {"r²SCAN": 7.7, "HSE06": 7.0, "DD-PBE0": 6.7, "HISS": 5.5, "HSE06, relaxed": 7.0}, "range_in_decades": 2.2, "H's_rate_over_D's": 2.5}}}, {"hop": "the proton moves to another O", "saddles_on_the_way": 1, "H_moves_Å": [2.95], "film's_change": {"furthest_move": "In by 1.65 Å", "move_over_0.5_Å": "2 In, 1 Zn and 2 O", "bonds_broken": "3 In–O", "bonds_made": "2 In–O and 1 Zn–O"}, "saddle": {"its_unstable_mode_moves_most": "H", "hydrogen": [{"nearest_O_Å": 1.159, "next_O_Å": 1.29, "between_those_O_Å": 2.45, "nearest_O's_metals": "Ga at 1.93 Å (4 O), In at 2.19 Å (4 O), In at 2.30 Å (6 O)", "Bader_charge_e": 0.61}], "atoms_within_3.5_Å_of_the_moving_H_xyz": "H 0.00 0.00 0.00; O 0.04 0.12 -1.15; O -0.01 -0.26 1.27; In -1.70 -1.56 0.45; In 1.85 1.41 -0.57; O 2.47 -0.53 -0.10; Ga -1.62 0.64 -1.98; In 0.28 -1.81 -2.18; O 0.58 2.82 0.46; In 1.91 -1.06 1.93; O -0.40 -2.90 -0.52; O -2.37 -0.99 -1.52; O -2.74 0.00 1.49; In -1.09 0.69 2.90; O -2.34 1.96 -0.93", "imaginary_wavenumber_cm⁻¹": 610}, "end": {"hydrogen_is": "a hydroxyl", "hydrogen": [{"nearest_O_Å": 0.981, "next_O_Å": 1.77, "between_those_O_Å": 2.68, "nearest_O's_metals": "In at 2.16 Å (6 O), In at 2.23 Å (6 O), In at 2.48 Å (5 O)", "Bader_charge_e": 0.59}]}, "end_over_the_start_eV": {"r²SCAN": 0.84, "HSE06": 0.72, "DD-PBE0": 0.7, "HISS": 0.67, "HSE06, relaxed": 0.74}, "barrier_eV": {"r²SCAN": 1.13, "HSE06": 1.03, "DD-PBE0": 1.03, "HISS": 1.04, "HSE06, relaxed": 1.05}, "barrier's_range_across_methods": {"eV": 0.1, "percent_of_their_mean": 10}, "zero-point_change_eV": -0.1, "rates": {"100 °C": {"prefactor_THz": 80.0, "log10_of_the_rate_per_second": {"r²SCAN": -1.4, "HSE06": 0.0, "DD-PBE0": 0.0, "HISS": -0.2, "HSE06, relaxed": -0.3}, "range_in_decades": 1.4, "H's_rate_over_D's": 3.2}, "250 °C": {"prefactor_THz": 35.0, "log10_of_the_rate_per_second": {"r²SCAN": 2.7, "HSE06": 3.6, "DD-PBE0": 3.6, "HISS": 3.5, "HSE06, relaxed": 3.4}, "range_in_decades": 1.0, "H's_rate_over_D's": 2.3}, "400 °C": {"prefactor_THz": 23.0, "log10_of_the_rate_per_second": {"r²SCAN": 4.9, "HSE06": 5.6, "DD-PBE0": 5.7, "HISS": 5.5, "HSE06, relaxed": 5.5}, "range_in_decades": 0.8, "H's_rate_over_D's": 2.0}}}, {"hop": "the proton moves to another O", "saddles_on_the_way": 1, "H_moves_Å": [2.32], "film's_change": {"furthest_move": "In by 0.82 Å", "move_over_0.5_Å": "1 In, 1 Zn and 1 O", "bonds_broken": "1 In–O and 1 Zn–O", "bonds_made": "2 In–O and 1 Zn–O"}, "saddle": {"its_unstable_mode_moves_most": "H", "hydrogen": [{"nearest_O_Å": 1.273, "next_O_Å": 1.32, "between_those_O_Å": 2.57, "nearest_O's_metals": "Zn at 1.92 Å (3 O), In at 2.33 Å (6 O), In at 2.41 Å (6 O)", "Bader_charge_e": 0.61}], "atoms_within_3.5_Å_of_the_moving_H_xyz": "H 0.00 0.00 0.00; O 0.50 -1.03 -0.56; O -0.78 0.94 0.49; In -1.85 -1.56 -0.63; O 1.55 0.85 1.88; O 0.81 1.61 -1.92; O -1.78 -0.28 -2.27; In 2.05 -0.16 -2.07; Ga -2.39 1.71 -0.22; In 0.30 2.49 1.60; O -1.71 -1.98 1.44; Zn 1.49 -2.63 -0.17; Ga -0.59 0.97 -2.95; In -2.21 -0.11 2.39; O -3.25 0.15 0.34; O 3.42 0.36 -0.56", "imaginary_wavenumber_cm⁻¹": 1486}, "end": {"hydrogen_is": "a hydroxyl", "hydrogen": [{"nearest_O_Å": 0.972, "next_O_Å": 2.47, "between_those_O_Å": 3.36, "nearest_O's_metals": "Zn at 1.86 Å (3 O), In at 2.19 Å (6 O)", "Bader_charge_e": 0.6}]}, "end_over_the_start_eV": {"r²SCAN": 0.22, "HSE06": 0.19, "DD-PBE0": 0.18, "HISS": 0.17, "HSE06, relaxed": 0.19}, "barrier_eV": {"r²SCAN": 1.33, "HSE06": 1.51, "DD-PBE0": 1.57, "HISS": 1.83, "HSE06, relaxed": 1.51}, "barrier's_range_across_methods": {"eV": 0.51, "percent_of_their_mean": 33}, "zero-point_change_eV": -0.2, "rates": {"100 °C": {"prefactor_THz": 20000.0, "log10_of_the_rate_per_second": {"r²SCAN": -1.6, "HSE06": -4.1, "DD-PBE0": -4.9, "HISS": -8.5, "HSE06, relaxed": -4.1}, "range_in_decades": 6.8, "H's_rate_over_D's": 16.0}, "250 °C": {"prefactor_THz": 1200.0, "log10_of_the_rate_per_second": {"r²SCAN": 2.3, "HSE06": 0.5, "DD-PBE0": 0.0, "HISS": -2.6, "HSE06, relaxed": 0.5}, "range_in_decades": 4.9, "H's_rate_over_D's": 4.2}, "400 °C": {"prefactor_THz": 420.0, "log10_of_the_rate_per_second": {"r²SCAN": 4.7, "HSE06": 3.3, "DD-PBE0": 2.9, "HISS": 0.9, "HSE06, relaxed": 3.3}, "range_in_decades": 3.8, "H's_rate_over_D's": 2.8}}}]}, {"charge": "−1", "start": {"hydrogen_is": "H on metal", "hydrogen": [{"nearest_O_Å": 2.415, "its_metals": "Ga at 1.67 Å (4 O), Zn at 1.68 Å (4 O)", "Bader_charge_e": -0.46}]}, "search": "22 relaxations at neighbouring places, 12 NEBs and 21 saddles", "ionising": "It can give electrons to the conduction band, as it becomes a hydroxyl. In r²SCAN the lowest such way found has its top 0.90 eV over the start. That is only an upper bound, and has no rate, since the band lies well over its true edge at this k-point.", "hops": [{"hop": "H moves among the metals", "saddles_on_the_way": 2, "H_moves_Å": [2.23], "film's_change": {"furthest_move": "O by 2.07 Å", "move_over_0.5_Å": "4 O, 2 In and 1 Zn", "bonds_broken": "3 In–O, 2 Ga–O and 3 Zn–O", "bonds_made": "3 In–O and 3 Zn–O"}, "saddle": {"its_unstable_mode_moves_most": "H", "hydrogen": [{"nearest_O_Å": 2.267, "its_metals": "Ga at 1.54 Å (4 O), Zn at 2.13 Å (4 O)", "Bader_charge_e": -0.38}], "atoms_within_3.5_Å_of_the_moving_H_xyz": "H 0.00 0.00 0.00; Ga 0.43 -1.35 0.59; Zn -2.11 -0.18 0.18; O -0.73 2.10 0.42; O -1.62 0.23 -1.61; O -1.11 -0.71 2.00; O 1.88 -1.34 -0.75; In -0.32 1.93 -1.61; Zn 1.02 2.12 1.30; O 1.69 1.40 -1.96; Ga 2.81 0.28 -0.98; O 2.67 1.22 0.64; O 1.80 -1.63 1.81; O -0.25 -3.09 0.28; Ga -1.31 0.79 3.09", "imaginary_wavenumber_cm⁻¹": 135}, "end": {"hydrogen_is": "H on metal", "hydrogen": [{"nearest_O_Å": 2.438, "its_metals": "Zn at 1.69 Å (4 O), Ga at 1.73 Å (5 O)", "Bader_charge_e": -0.47}]}, "end_over_the_start_eV": {"r²SCAN": -0.02, "HSE06": 0.02, "DD-PBE0": 0.03, "HISS": -0.02, "HSE06, relaxed": 0.02}, "barrier_eV": {"r²SCAN": 0.63, "HSE06": 0.59, "DD-PBE0": 0.57, "HISS": 0.47, "HSE06, relaxed": 0.6}, "barrier's_range_across_methods": {"eV": 0.16, "percent_of_their_mean": 28}, "zero-point_change_eV": 0.02, "rates": {"100 °C": {"prefactor_THz": 3.6, "log10_of_the_rate_per_second": {"r²SCAN": 4.1, "HSE06": 4.6, "DD-PBE0": 4.8, "HISS": 6.2, "HSE06, relaxed": 4.5}, "range_in_decades": 2.2, "H's_rate_over_D's": 1.1}, "250 °C": {"prefactor_THz": 4.6, "log10_of_the_rate_per_second": {"r²SCAN": 6.6, "HSE06": 7.0, "DD-PBE0": 7.1, "HISS": 8.2, "HSE06, relaxed": 6.9}, "range_in_decades": 1.5, "H's_rate_over_D's": 1.0}, "400 °C": {"prefactor_THz": 5.2, "log10_of_the_rate_per_second": {"r²SCAN": 8.0, "HSE06": 8.3, "DD-PBE0": 8.4, "HISS": 9.2, "HSE06, relaxed": 8.3}, "range_in_decades": 1.2, "H's_rate_over_D's": 1.0}}}, {"hop": "H moves among the metals", "saddles_on_the_way": 2, "H_moves_Å": [3.47], "film's_change": {"furthest_move": "O by 2.24 Å", "move_over_0.5_Å": "3 O, 1 Zn and 1 In", "bonds_broken": "2 In–O, 2 Ga–O and 2 Zn–O", "bonds_made": "2 In–O, 1 Ga–O and 1 Zn–O"}, "saddle": {"its_unstable_mode_moves_most": "H", "hydrogen": [{"nearest_O_Å": 2.34, "its_metals": "Ga at 1.60 Å (4 O)", "Bader_charge_e": -0.43}], "atoms_within_3.5_Å_of_the_moving_H_xyz": "H 0.00 0.00 0.00; Ga -1.01 -1.22 0.22; Ga 0.70 0.60 2.02; O 1.97 1.03 0.73; O 0.13 -1.18 2.02; O -0.85 2.22 -0.04; O -2.14 -0.34 -1.05; O 1.04 0.85 -2.18; Zn 2.42 0.04 -0.95; In -1.12 1.37 -1.94; O 0.02 -2.70 -0.37; Zn -1.89 1.99 1.47; O 2.89 -1.50 0.17; O -2.29 -2.25 1.20; In 1.53 -2.79 1.34; O -0.58 1.52 3.09", "imaginary_wavenumber_cm⁻¹": 205}, "end": {"hydrogen_is": "H on metal", "hydrogen": [{"nearest_O_Å": 2.409, "its_metals": "Zn at 1.75 Å (4 O), Ga at 1.84 Å (4 O), Ga at 2.06 Å (4 O)", "Bader_charge_e": -0.52}]}, "end_over_the_start_eV": {"r²SCAN": 0.16, "HSE06": 0.18, "DD-PBE0": 0.19, "HISS": 0.12, "HSE06, relaxed": 0.19}, "barrier_eV": {"r²SCAN": 1.04, "HSE06": 1.04, "DD-PBE0": 1.04, "HISS": 0.98, "HSE06, relaxed": 1.02}, "barrier's_range_across_methods": {"eV": 0.06, "percent_of_their_mean": 6}, "zero-point_change_eV": -0.01, "rates": {"100 °C": {"prefactor_THz": 21.0, "log10_of_the_rate_per_second": {"r²SCAN": -0.7, "HSE06": -0.7, "DD-PBE0": -0.7, "HISS": 0.1, "HSE06, relaxed": -0.4}, "range_in_decades": 0.8, "H's_rate_over_D's": 1.2}, "250 °C": {"prefactor_THz": 23.0, "log10_of_the_rate_per_second": {"r²SCAN": 3.4, "HSE06": 3.3, "DD-PBE0": 3.4, "HISS": 3.9, "HSE06, relaxed": 3.5}, "range_in_decades": 0.5, "H's_rate_over_D's": 1.2}, "400 °C": {"prefactor_THz": 23.0, "log10_of_the_rate_per_second": {"r²SCAN": 5.6, "HSE06": 5.6, "DD-PBE0": 5.6, "HISS": 6.0, "HSE06, relaxed": 5.7}, "range_in_decades": 0.4, "H's_rate_over_D's": 1.1}}}]}], "note_on_the_runs": "A run of rough relaxations has up to four, with the time of all and the steps of the longest.", "run_times": ["rough r²SCAN relaxations of a search, in our DFT code, 10 runs (169 atoms): 116 to 451 s each on 8 vCPUs (AMD EPYC).", "rough r²SCAN bands, with their saddles and descents, in our DFT code, 45 runs (169 atoms): 226 to 3,291 s each on 8 vCPUs (AMD EPYC, Intel Xeon).", "r²SCAN saddle search and single point, in our DFT code, 6 runs (169 atoms): 297 to 462 s each on 8 vCPUs (AMD EPYC, Intel Xeon).", "single points in HSE06, DD-PBE0, HISS, with the search for lower states, in our DFT code, 8 runs (169 atoms): 40 to 87 s each on one H200.", "HSE06 saddle search and single point, in our DFT code, 5 runs (169 atoms): 27 to 51 s each on one H200.", "r²SCAN relaxation and single point, in our DFT code, 5 runs (169 atoms): 229 to 317 s each on 8 vCPUs (AMD EPYC, Intel Xeon).", "HSE06 relaxation and single point, in our DFT code, 5 runs (169 atoms): 22 to 32 s each on one H200.", "the whole cell's rough r²SCAN force constants, by finite differences, in our DFT code, 6 runs (169 atoms): 160 to 220 s each on one H200.", "single points in HSE06, DD-PBE0, HISS, with the search for lower states, in our DFT code, 2 runs (169 atoms): 45 to 49 s each on one H100.", "the whole cell's rough r²SCAN force constants, by finite differences, in our DFT code (169 atoms): 206 s on one H100."]}